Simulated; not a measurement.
{"formula": "MoRuZn", "space_group": "I4mm", "property": "Bader charges", "method": {"name": "r²SCAN, with Bader's analysis of the density", "program": "our DFT code", "known_error": "In our tests on over 100 crystals, our DFT code's and VASP's mean charges of an element differed by 0.01 e in the median, and by about 0.3 e at most, in perchlorates, where our DFT code's match a calculation with all the electrons."}, "notes": ["A Bader charge is not an oxidation state: in a salt it's usually smaller, and in an alloy it also counts how the atoms share the space.", "Our own script averages the atoms' charges, and gives any maximum of the density on a bond between two like atoms of a non-metal or metalloid to those atoms.", "Electrons between the atoms, as in an electride, count as an atom's unless the density has a maximum there."], "values": {"mean_charges_e": {"Mo": 0.51, "Ru": -0.57, "Zn": 0.06}, "mean_basin_volumes_Å3": {"Mo": 14.5, "Ru": 16.2, "Zn": 12.1}}, "structure": {"cell": {"a": 3.049, "c": 9.197}, "sites": [["Mo", "2a", 0, 0, 0], ["Ru", "2a", 0, 0, 0.3467], ["Zn", "2a", 0, 0, 0.6795]], "relaxed_in": "r²SCAN", "starting_structure": "a calculated one from the Alexandria database"}, "ground_state": {"method": "r²SCAN", "program": "our DFT code", "energy_above_hull_meV_per_atom": 81, "magnetic_order": "none"}, "run_times": {"this_property": ["Our DFT code, r²SCAN single point with Bader charges (3 atoms, 5,400 k-points): 34 s on 4 vCPUs (Intel Xeon)."]}}